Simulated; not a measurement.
{"formula": "La3YGa4", "space_group": "P4/mmm", "property": "optical response and colour of a metal", "method": {"name": "r²SCAN", "program": "dft", "known_error": "In our tests on 21 metals, its reflectance near 633 nm missed the measured one by 4 percentage points in the median, but by 19 to 28 in copper, TiN and AuAl₂, and in an earlier test by 38 in VN."}, "notes": ["The spectrum is that of independent particles, without local fields or spin–orbit coupling. The free electrons' damping isn't calculated, but taken as 0.1 eV. The transitions between bands are smeared by 0.1 eV, and their lifetimes, which would smooth peaks and dips, are left out.", "A reflectance is a flat surface's at normal incidence, and the colour is that of its mirror reflection in daylight. They and ε are means over polarisations. The film is free-standing and has that mean ε, and the sunlight is AM1.5G. The sphere is far smaller than the wavelength, and a value for a range is a mean over photon energy.", "r²SCAN misplaces the f levels of La, so the transitions from or to them are unreliable.", "The lowest plasmon is taken as the first energy at which ε₁ rises through zero with an ε₂ under 2, or under 5 if that zero is sharp. The strongest peak of energy loss can lie far higher. Over 8 eV ε₁ often grazes zero, so the plasmon can be many eV wide, and another zero could have counted. Its energy hasn't been tested against measurement."], "values": {"unscreened_plasma_energy_of_free_electrons_eV": 3.39, "least_unscreened_plasma_energy_over_polarisations_eV": 2.64, "polarisation_of_plasmon_and_onset": "across c", "lowest_plasmon_eV": 12.71, "interband_onset_eV": null, "reflectance_percent": {"450 nm": 63, "550 nm": 63, "633 nm": 62, "650 nm": 63}, "permittivity_at_633_nm": {"ε1": -6.1, "ε2": 26}, "interband_ε2": {"0.5 eV": 21, "0.75 eV": 37, "1 eV": 43, "1.25 eV": 44, "1.5 eV": 38, "2 eV": 25, "3 eV": 10, "5 eV": 5.5}, "plasmonic_quality_−ε1/ε2_at_633_nm": 0.24, "colour_CIELAB": {"L*": 83, "a*": -2, "b*": 0, "C*": 2}, "sunlight_absorbed_by_an_opaque_piece_percent": 38, "daylight_through_a_10_nm_film_percent": 18, "width_of_hyperbolic_range_eV": 0.0, "absorption_of_a_small_sphere_in_water_um2_per_um3": {"400 to 700 nm": 15, "700 to 1350 nm": 3.4}, "mean_interband_ε2_from_800_to_2500_nm": 38}, "structure": {"cell": {"a": 3.707, "c": 14.997}, "sites": [["La", "1a", 0, 0, 0], ["La", "2g", 0, 0, 0.2575], ["Y", "1b", 0, 0, 0.5], ["Ga", "2h", 0.5, 0.5, 0.1292], ["Ga", "2h", 0.5, 0.5, 0.3916]], "relaxed_in": "r²SCAN", "starting_structure": "a calculated one from the Alexandria database"}, "ground_state": {"method": "r²SCAN", "program": "dft", "energy_above_hull_meV_per_atom": 75, "magnetic_order": "none"}, "notes_on_the_results": {"notes": ["The free electrons' plasma energy is 3.39 eV (3.7 across c and 2.6 along c). The plasmon is given for light polarised across c, where the crystal conducts best. That polarisation's ε₁ first rises through zero at 0.52 eV, but with an ε₂ of 24 that is too damped to count as a plasmon. The lowest zero that is sharp, or has little loss, is the plasmon at 12.71 eV.", "Up to 8 eV, the mean ε₂ of the transitions between bands has local peaks of 45 at 1.2 eV and 6.8 at 5.9 eV. For light polarised across c, the ε₂ of the transitions between bands is already over 1 at 0.3 eV, the lowest energy that is looked at, so no onset is given. A clear window, in which it stays under 1 just above the plasmon, is looked for only where the plasmon lies under 5 eV.", "The absorption of a small sphere of it in water has no strong, clear peak between 0.5 and 5 eV, but rises to 86 μm² per μm³ by 5 eV. The sphere's plasmon needs ε₁ near −3.5 and a small ε₂.", "From 0.45 eV to 0.51 eV, ε₁ is negative for one polarisation and positive for another. But to count as hyperbolic it has to be larger in size than ε₂ in both, and no such range is 0.05 eV wide. Within that stretch it comes nearest at 0.49 eV, where ε is −6.5 + 24i across c and 7.8 + 41i along c."]}, "run_times": {"this_property": ["r²SCAN single point with independent-particle optics (8 atoms, 288 k-points, 150 bands, k·p interpolation between the k-points): 2.0 min on 4 vCPUs (AMD EPYC)."]}}